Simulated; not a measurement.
{"reaction": "BMe2(SiMe3) → BMe2 + SiMe3", "what": "Loss of SiMe3 from dimethyl(trimethylsilyl)borane as a radical, in the gas", "ligands": {"Me": "methyl", "SiMe3": "trimethylsilyl"}, "about": "Each species is calculated as one uncharged molecule in vacuum, in its lowest form found, whatever its form in a real solid, liquid or vapour. Molecules are chosen to fill series, and some have never been made.", "series": ["Loss of SiMe3 from MMe2(SiMe3) as a radical, in the gas", "Loss of X from BMe2X as a radical, in the gas", "Loss of SiMe3 from B(SiMe3)Z2 as a radical, in the gas"], "method": {"program": "The DFT code, in Gaussian basis sets, with all electrons and scalar relativity (X2C).", "structures": "Shapes, conformers and spins were searched with the learned potential OrbMol-v2. The lowest few of each spin were then relaxed in PBE0-D3(BJ), which also gave the harmonic vibrations. That used x2c-TZVPPall on C and H, and the energies' basis on other atoms.", "energies": "Single points on those structures, each with a search for lower electronic states, in x2c-TZVPPall (quadruple zeta from K on) with added diffuse functions, and with no counterpoise correction. Open shells are unrestricted, and so is a singlet where that lowers it. Each species has the spin that is lowest in ωB97M-V, which is the main method. ωB97M(2) is a double hybrid.", "CCSD(T)": "On restricted Hartree–Fock orbitals, in x2c-TZVPPall, plus MP2's change on going to x2c-QZVPPall with added diffuse functions. Hf to Hg instead have cc-pwCVTZ-PP and cc-pwCVQZ-PP, with core potentials. The valence is correlated, with any shells just under it, and the rest is frozen. It isn't extrapolated to a complete basis.", "thermal_terms": "An ideal gas at 1 bar, of rigid rotors with PBE0-D3(BJ)'s unscaled harmonic vibrations. The entropy of modes under about 100 cm⁻¹ is damped by Grimme's formula. Only one conformer counts, so entropies and free energies of floppy molecules are rough. All the methods share these terms, and the spin–orbit shift.", "charges_and_bond_orders": "Intrinsic charges and spin populations come from the DFT code's own form of intrinsic atomic orbitals, and bond orders are Wiberg–Mayer indices in similar orbitals.", "spin_orbit_coupling": "Only degenerate radicals' first-order lowering is counted, from their PBE0 orbitals, or for a free atom from the DFT code's built-in PBE atom."}, "check_against_measurements": "This reaction counts as unchecked, as the check had too few cases like it. On 36 measured main-group bond enthalpies (nearly all to H, halogens or alkyls, and none of them to Ga or In), ωB97M-V is off by a mean of 10 kJ/mol (3.1%), and passes the marks that were set beforehand.", "check_of_the_search": "Of 139 random reactions that were searched again, with 2.5 times the effort and other random starts, 0 of 263 species and 2 of 32 saddles came out over 4 kJ/mol lower. The largest fall in a barrier was 41 kJ/mol (13%). The reaction enthalpies moved by a mean of 0.1 kJ/mol (0.04%). That leaves out 1 whose repeat hadn't ended.", "products_less_reactants": {"enthalpy_at_298_K_kJ_per_mol": {"ωB97M-V": 361.3, "PBE0-D3(BJ)": 337.8, "r²SCAN-D4": 321.8, "ωB97M(2)": 355.9, "CCSD(T)": 353.9}, "agreement": "The 5 values agree on its sign. They span 39 kJ/mol, or 11% of ωB97M-V's.", "its_parts_kJ_per_mol": {"ωB97M-V electronic energy": 371.0, "spin–orbit shift": 0.0, "PBE0-D3(BJ) zero-point energy": -11.1, "heating to 298 K": 1.4}, "PBE0-D3(BJ)_entropy_at_298_K_J_per_mol_K": 170, "ωB97M-V_Gibbs_energy_at_1_bar_kJ_per_mol": {"298 K": 311, "500 K": 275, "700 K": 240}, "D3(BJ)_dispersion's_part_of_PBE0's_value_kJ_per_mol": 13.0}, "the_broken_bond_in_PBE0-D3(BJ)": {"ligand": "SiMe3", "distances_Å": {"B–Si": 2.033}, "bond_order": 0.92, "relaxed_force_constant_N_per_m": 197, "ligand's_intrinsic_charge_e": 0.12, "ligand's_Bader_charge_e": 0.55, "electronic_energy_to_part_the_unrelaxed_fragments_kJ_per_mol": 355, "their_relaxation_afterwards_kJ_per_mol": {"the rest": -7, "the ligand": -1}}, "ceilings_on_the_rate": {"method": "A rough ceiling, as no path was searched: the equilibrium constant, times the rate at which the two products would rejoin if every collision of hard spheres 5 Å across did so, and at most kT/h. A barrier to rejoining, a change of spin or the need to line up makes the real rate lower, perhaps by powers of ten. It's the forward rate alone, in the high-pressure limit, so a small molecule at a reactor's pressure can be far slower, and a surface far faster. The rates aren't checked against measurements, and an error of 10 kJ/mol changes one 8-fold at 300 °C. The methods share their entropies, whose error can be tenfold too, and isn't in the spread.", "200 °C": {"log10_of_the_rate_per_s": {"ωB97M-V": -21.0, "PBE0-D3(BJ)": -18.4, "r²SCAN-D4": -16.6, "ωB97M(2)": -20.4, "CCSD(T)": -20.2}, "spread_across_methods_in_powers_of_ten": 4.4, "in_ωB97M-V": {"set_by": "the products' parting", "ΔH_kJ_per_mol": 360, "log10_of_the_prefactor_of_exp(−ΔH/RT)_per_s": 18.7}}, "300 °C": {"log10_of_the_rate_per_s": {"ωB97M-V": -14.1, "PBE0-D3(BJ)": -11.9, "r²SCAN-D4": -10.5, "ωB97M(2)": -13.6, "CCSD(T)": -13.4}, "spread_across_methods_in_powers_of_ten": 3.6, "in_ωB97M-V": {"set_by": "the products' parting", "ΔH_kJ_per_mol": 358, "log10_of_the_prefactor_of_exp(−ΔH/RT)_per_s": 18.6}}, "400 °C": {"log10_of_the_rate_per_s": {"ωB97M-V": -9.2, "PBE0-D3(BJ)": -7.4, "r²SCAN-D4": -6.1, "ωB97M(2)": -8.8, "CCSD(T)": -8.6}, "spread_across_methods_in_powers_of_ten": 3.1, "in_ωB97M-V": {"set_by": "the products' parting", "ΔH_kJ_per_mol": 357, "log10_of_the_prefactor_of_exp(−ΔH/RT)_per_s": 18.5}}}, "species": [{"species": "BMe2(SiMe3)", "name": "dimethyl(trimethylsilyl)borane", "formula": "C5H15BSi", "spin": "singlet", "starts_relaxed": {"by the learned potential": 24, "by DFT, until clearly higher": 1}, "in_PBE0-D3(BJ)": {"bonds_to_the_centre": [{"ligand": "Me", "count": 2, "distances_Å": {"B–C": 1.563}, "bond_order": 1.06, "relaxed_force_constant_N_per_m": 363, "ligand's_intrinsic_charge_e": -0.12}, {"ligand": "SiMe3", "count": 1, "distances_Å": {"B–Si": 2.033}, "bond_order": 0.92, "relaxed_force_constant_N_per_m": 197, "ligand's_intrinsic_charge_e": 0.12}], "angles_degrees": {"C–B–C": [119], "C–B–Si": [119, 122]}, "centre's_charge_e": {"intrinsic": 0.12, "Bader": 0.78}, "dipole_moment_D": 0.38, "highest_filled_level_eV": -6.87, "orbital_gap_eV": 5.89, "zero_point_energy_kJ_per_mol": 491.8, "entropy_at_298_K_J_per_mol_K": 458, "strongest_harmonic_infrared_bands_[cm⁻¹,km/mol]": [[853, 96], [871, 118], [1265, 58], [1313, 84], [3121, 88]], "atoms_Å": "B 0.000 0.000 0.000; C -1.039 1.058 -0.493; H -1.248 1.866 0.211; H -1.985 0.498 -0.579; H -0.839 1.473 -1.484; C 0.925 -0.713 -1.041; H 1.282 -1.705 -0.759; H 1.823 -0.075 -1.092; H 0.520 -0.742 -2.057; C 1.978 -0.530 2.471; Si 0.163 -0.503 1.963; C -0.540 -2.239 2.190; C -0.766 0.675 3.099; H 2.087 -0.859 3.508; H 2.553 -1.214 1.841; H 2.431 0.460 2.386; H -0.021 -2.962 1.556; H -0.432 -2.565 3.228; H -1.602 -2.276 1.938; H -0.378 1.693 3.017; H -1.830 0.706 2.850; H -0.678 0.368 4.144"}}, {"species": "BMe2", "name": "dimethylboron", "formula": "C2H6B", "spin": "doublet", "⟨S²⟩_in_ωB97M-V": 0.751, "starts_relaxed": {"by the learned potential": 16, "by DFT, until clearly higher": 1}, "in_PBE0-D3(BJ)": {"bonds_to_the_centre": [{"ligand": "Me", "count": 2, "distances_Å": {"B–C": 1.544}, "bond_order": 1.09, "relaxed_force_constant_N_per_m": 382, "ligand's_intrinsic_charge_e": -0.12}], "angles_degrees": {"C–B–C": [129]}, "centre's_charge_e": {"intrinsic": 0.25, "Bader": 1.37}, "centre's_intrinsic_spin_population": 0.91, "dipole_moment_D": 1.06, "highest_filled_level_eV": -4.94, "orbital_gap_eV": 4.09, "zero_point_energy_kJ_per_mol": 193.3, "entropy_at_298_K_J_per_mol_K": 291, "strongest_harmonic_infrared_bands_[cm⁻¹,km/mol]": [[1009, 20], [1174, 29], [1328, 125], [1450, 16], [3056, 39]], "atoms_Å": "B 0.000 0.000 0.000; C -0.591 -1.391 -0.316; H -1.678 -1.278 -0.183; H -0.285 -2.186 0.365; H -0.435 -1.714 -1.353; C 0.295 1.178 -0.953; H -0.325 1.179 -1.859; H 1.333 1.023 -1.287; H 0.269 2.165 -0.491"}}, {"species": "SiMe3", "name": "trimethylsilyl radical", "formula": "C3H9Si", "smiles": "C[Si](C)C", "spin": "doublet", "⟨S²⟩_in_ωB97M-V": 0.751}], "run_times": ["search over shapes, conformers and spins, with the learned potential OrbMol-v2, 3 runs (9 to 22 atoms): 19 to 57 s each on 4 vCPUs (AMD EPYC).", "PBE0-D3(BJ) relaxations and vibrations, in the DFT code (22 atoms): 92 s on 8 vCPUs (AMD EPYC).", "single points in four functionals, with PBE0's charges and bond orders, in the DFT code (22 atoms): 98 s on 8 vCPUs (AMD EPYC).", "PBE0-D3(BJ) relaxations and vibrations, in the DFT code, 2 runs (9 to 13 atoms): 36 to 55 s each on 4 vCPUs (AMD EPYC).", "single points in four functionals, with PBE0's charges and bond orders, in the DFT code, 2 runs (9 to 13 atoms): 38 to 56 s each on 4 vCPUs (AMD EPYC).", "CCSD(T) in a triple-zeta basis, and MP2 in a quadruple-zeta one, in the DFT code, 2 runs (13 to 22 atoms): 49 to 308 s each on 16 vCPUs (AMD EPYC).", "CCSD(T) in a triple-zeta basis, and MP2 in a quadruple-zeta one, in the DFT code (9 atoms): 32 s on 8 vCPUs (AMD EPYC).", "PBE0-D3(BJ) single points of the two unrelaxed fragments, in the DFT code (9 atoms): 8 s on 4 vCPUs (AMD EPYC)."]}